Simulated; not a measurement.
{"formula": "KBiP2Se6", "space_group": "P2_1", "property": "effective masses", "method": {"name": "r²SCAN+rVV10 without spin–orbit coupling or phonons, as the bare bands' conductivity masses, averaged over each edge's carriers at 300 K", "program": "The DFT code and BoltzTraP2 26.3.1", "known_error": "Without spin–orbit coupling, masses in compounds of Tl, Pb, Bi, Po or At can be far off, and in our tests on two lead chalcogenides were about four times the measured ones or more."}, "notes": ["A carrier's mass is the harmonic mean over directions.", "The distance to the next band is the least at one k-point, among the states within 0.1 eV of the edge.", "Spin–orbit coupling on its heavy atoms can change the masses markedly.", "Coordinates of k are in the reciprocal axes of the conventional cell.", "The remaining notes are on the crystal's structure and ground state.", "Without spin–orbit coupling, the gap in r²SCAN+rVV10 of a compound of Pb, Bi or Po can be far wider than the real one, as it is in PbTe and Bi₂Te₃.", "With spin–orbit coupling a gap in r²SCAN+rVV10 is usually too narrow, so it needn't be nearer the real one than the gap without."], "values": {"electron_mass_mₑ": 2.3, "electron_masses_by_direction_mₑ": {"along b": 1.9, "at 3° from [10−1]": 2.1, "at 19° from [101]": 3.1}, "electron_density_of_states_mass_mₑ": 3.8, "effective_density_of_conduction_states_at_300_K_per_cm3": 1.8e+20, "conduction_bottom_at": "near k = (0.5, 0.25, −0.5)", "distance_to_the_next_conduction_band_eV": 0.0, "hole_mass_mₑ": 1.9, "hole_masses_by_direction_mₑ": {"at 19° from c": 0.94, "along b": 3.4, "at 19° from the normal to the bc plane": 4.0}, "hole_density_of_states_mass_mₑ": 2.3, "effective_density_of_valence_states_at_300_K_per_cm3": 8.5e+19, "valence_top_at": "zone-boundary point k = (0.5, 0, 0)", "distance_to_the_next_valence_band_eV": 0.04}, "structure": {"cell": {"a": 6.931, "b": 7.632, "c": 10.211, "beta": 91.35}, "sites": [["K", "2a", 0.1958, 0, 0.4968], ["Bi", "2a", 0.2898, 0.763, 0.9788], ["P", "2a", 0.1898, 0.2887, 0.8215], ["P", "2a", 0.3017, 0.5095, 0.6975], ["Se", "2a", 0.0777, 0.6939, 0.2652], ["Se", "2a", 0.0853, 0.7149, 0.7261], ["Se", "2a", 0.1463, 0.41, 0.0177], ["Se", "2a", 0.3353, 0.4206, 0.5021], ["Se", "2a", 0.4268, 0.0945, 0.8228], ["Se", "2a", 0.4373, 0.1003, 0.1904]], "relaxed_in": "r²SCAN+rVV10", "starting_structure": "a measured one from the Crystallography Open Database"}, "ground_state": {"method": "r²SCAN+rVV10", "program": "dft", "energy_above_hull_meV_per_atom": 0, "magnetic_order": "none"}, "run_times": {"this_property": ["r²SCAN+rVV10 single point with band energies, 6 runs (20 atoms, 24 k-points): from 30 s (bands at 33 k-points) to 1.8 min (bands at 320 k-points) on 16 vCPUs (AMD EPYC), summing to 7.4 min.", "r²SCAN+rVV10 single point with band energies (20 atoms, 24 k-points, bands at 1 k-point): 28 s on 4 vCPUs (AMD EPYC).", "BoltzTraP2, band interpolation and Boltzmann transport (20 atoms, 9 bands, 545 irreducible k-points): 14 s on 4 vCPUs (Intel Xeon).", "Together these used 2.0 vCPU-hours."]}}